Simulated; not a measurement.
{"series": "on several surfaces: RuCp₂ binds at X–H and loses Cp as CpH", "what_changes": "the surface", "about": "These values are gathered from the members' own records, and the series may have further members that aren't given here. A pair of members is compared in the methods that have both. The methods disagree on it if two put it in opposite orders, each by more than any stated margin, and it's otherwise too close to tell if one is within that margin. Signs are counted likewise. A percentage is null where the mean size is within the margin. Agreement between methods doesn't show that they're right.", "quantities": [{"quantity": "the barrier from the lowest earlier minimum on the surface to the saddle, in eV", "methods_and_checks": [{"for": ["Si(100)-(2×1), with one H on each dimer atom"], "about": "Plane-wave PAW DFT on slabs in the DFT code, with no zero-point terms. A learned potential proposed the structures, r²SCAN+rVV10 converged them, and any other method is a single point on those. This sort of step hasn't been checked against measurements. Where 17 of our saddles' energies from the gas were set against experiments, mostly for small molecules on silicon and metals, r²SCAN+rVV10 was off by 0.38 eV on average (70% of their mean size), and too low in 16. On the same structures the error was 0.30 eV (55%) in rev-vdW-DF2, 0.28 eV (51%) in RPBE. RPBE has no dispersion term, so can put a state that dispersion binds, as it does a large adsorbed molecule, far too high. The methods' agreement is therefore also counted without it."}, {"for": ["hydroxylated monoclinic HfO₂(-111), with 2.3 terminal OH and 2.3 bridging OH per nm²", "hydroxylated α-Al₂O₃(0001), with 15.3 bridging OH per nm²", "α-cristobalite SiO₂(101) with 4.9 single silanols per nm²", "β-Si₃N₄(0001) with 6.0 NH₂ and 6.0 NH per nm²"], "about": "Plane-wave PAW DFT on slabs in the DFT code, with no zero-point terms. A learned potential proposed the structures, r²SCAN+rVV10 converged them, and any other method is a single point on those. This sort of step missed our check against measurements. Against 4 measured apparent activation energies, of silanes with silica's OH and of water with Al–CH₃, with zero-point terms added, r²SCAN+rVV10 was off by 0.27 eV on average (31% of their mean size), and too low in 2. On the same structures the error was 0.26 eV (30%) in HSE06-D3(BJ), 0.28 eV (33%) in rev-vdW-DF2, 0.48 eV (56%) in RPBE. Of 5 differences over 0.3 eV between those cases, r²SCAN+rVV10 had the right sign in 3, and was off by 0.45 eV (55%) on average. One reference was measured in supercritical CO₂, and one is our slope through two measured rates. No barrier of a metal precursor, or on a nitride, was checked. As a rough test of energies, one molecule's ligand exchanges in r²SCAN+rVV10 released this share of a whole cycle's measured heat, which includes the film's condensation: 72% for Al₂O₃. RPBE has no dispersion term, so can put a state that dispersion binds, as it does a large adsorbed molecule, far too high. The methods' agreement is therefore also counted without it."}], "members": [{"member": "Si(100)-(2×1), with one H on each dimer atom", "note": "No path was found."}, {"member": "hydroxylated monoclinic HfO₂(-111), with 2.3 terminal OH and 2.3 bridging OH per nm²", "note": "Its own record lists a doubt. Its largest rise ends at a product far above its lowest.", "r²SCAN+rVV10": 1.91, "HSE06-D3(BJ)": 2.11, "rev-vdW-DF2": 1.8, "RPBE": 2.06, "ωB97M-V": 2.21}, {"member": "hydroxylated α-Al₂O₃(0001), with 15.3 bridging OH per nm²", "note": "Its own record lists a doubt.", "r²SCAN+rVV10": 3.49, "HSE06-D3(BJ)": 3.77, "rev-vdW-DF2": 3.34, "RPBE": 3.89, "ωB97M-V": 3.78}, {"member": "α-cristobalite SiO₂(101) with 4.9 single silanols per nm²", "r²SCAN+rVV10": 1.87, "HSE06-D3(BJ)": 2.07, "rev-vdW-DF2": 1.72, "RPBE": 1.87, "ωB97M-V": 2.11}, {"member": "β-Si₃N₄(0001) with 6.0 NH₂ and 6.0 NH per nm²", "note": "Its own record lists a doubt. Its largest rise ends at a product far above its lowest.", "r²SCAN+rVV10": 2.6, "HSE06-D3(BJ)": 2.85, "rev-vdW-DF2": 2.55, "RPBE": 3.31, "ωB97M-V": 3.06}], "agreement": {"margin": 0.03, "all methods but RPBE": {"on_each_member's_sign": {"agree": 4, "disagree": 0}, "on_each_pair's_order": {"agree": 6, "disagree": 0}}, "all methods": {"on_each_member's_sign": {"agree": 4, "disagree": 0}, "on_each_pair's_order": {"agree": 6, "disagree": 0}}, "HSE06-D3(BJ) against r²SCAN+rVV10": {"on_each_member's_sign": {"agree": 4, "disagree": 0}, "on_each_pair's_order": {"agree": 6, "disagree": 0}, "mean_difference": 0.232, "mean_absolute_difference_as_percent_of_the_mean_size": 9.4, "mean_absolute_difference_in_changes_between_members_as_percent_of_their_mean_size": 5.2}, "rev-vdW-DF2 against r²SCAN+rVV10": {"on_each_member's_sign": {"agree": 4, "disagree": 0}, "on_each_pair's_order": {"agree": 6, "disagree": 0}, "mean_difference": -0.115, "mean_absolute_difference_as_percent_of_the_mean_size": 4.7, "mean_absolute_difference_in_changes_between_members_as_percent_of_their_mean_size": 6.1}, "ωB97M-V against r²SCAN+rVV10": {"on_each_member's_sign": {"agree": 4, "disagree": 0}, "on_each_pair's_order": {"agree": 6, "disagree": 0}, "mean_difference": 0.322, "mean_absolute_difference_as_percent_of_the_mean_size": 13.1, "mean_absolute_difference_in_changes_between_members_as_percent_of_their_mean_size": 12.1}, "RPBE against r²SCAN+rVV10": {"on_each_member's_sign": {"agree": 4, "disagree": 0}, "on_each_pair's_order": {"agree": 6, "disagree": 0}, "mean_difference": 0.315, "mean_absolute_difference_as_percent_of_the_mean_size": 12.8, "mean_absolute_difference_in_changes_between_members_as_percent_of_their_mean_size": 42.9}}}, {"quantity": "the largest rise on the whole way from the reactants to the products, any desorption included, in eV", "methods_and_checks": [{"for": ["Si(100)-(2×1), with one H on each dimer atom"], "about": "Plane-wave PAW DFT on slabs in the DFT code, with no zero-point terms. A learned potential proposed the structures, r²SCAN+rVV10 converged them, and any other method is a single point on those. This sort of step hasn't been checked against measurements. Where 17 of our saddles' energies from the gas were set against experiments, mostly for small molecules on silicon and metals, r²SCAN+rVV10 was off by 0.38 eV on average (70% of their mean size), and too low in 16. On the same structures the error was 0.30 eV (55%) in rev-vdW-DF2, 0.28 eV (51%) in RPBE. RPBE has no dispersion term, so can put a state that dispersion binds, as it does a large adsorbed molecule, far too high. The methods' agreement is therefore also counted without it."}, {"for": ["hydroxylated monoclinic HfO₂(-111), with 2.3 terminal OH and 2.3 bridging OH per nm²", "hydroxylated α-Al₂O₃(0001), with 15.3 bridging OH per nm²", "α-cristobalite SiO₂(101) with 4.9 single silanols per nm²", "β-Si₃N₄(0001) with 6.0 NH₂ and 6.0 NH per nm²"], "about": "Plane-wave PAW DFT on slabs in the DFT code, with no zero-point terms. A learned potential proposed the structures, r²SCAN+rVV10 converged them, and any other method is a single point on those. This sort of step missed our check against measurements. Against 4 measured apparent activation energies, of silanes with silica's OH and of water with Al–CH₃, with zero-point terms added, r²SCAN+rVV10 was off by 0.27 eV on average (31% of their mean size), and too low in 2. On the same structures the error was 0.26 eV (30%) in HSE06-D3(BJ), 0.28 eV (33%) in rev-vdW-DF2, 0.48 eV (56%) in RPBE. Of 5 differences over 0.3 eV between those cases, r²SCAN+rVV10 had the right sign in 3, and was off by 0.45 eV (55%) on average. One reference was measured in supercritical CO₂, and one is our slope through two measured rates. No barrier of a metal precursor, or on a nitride, was checked. As a rough test of energies, one molecule's ligand exchanges in r²SCAN+rVV10 released this share of a whole cycle's measured heat, which includes the film's condensation: 72% for Al₂O₃. RPBE has no dispersion term, so can put a state that dispersion binds, as it does a large adsorbed molecule, far too high. The methods' agreement is therefore also counted without it."}], "members": [{"member": "Si(100)-(2×1), with one H on each dimer atom", "note": "No path was found."}, {"member": "hydroxylated monoclinic HfO₂(-111), with 2.3 terminal OH and 2.3 bridging OH per nm²", "note": "Its own record lists a doubt. Its largest rise ends at a product far above its lowest.", "r²SCAN+rVV10": 2.96, "HSE06-D3(BJ)": 3.1, "rev-vdW-DF2": 2.75, "RPBE": 2.36, "ωB97M-V": 3.1}, {"member": "hydroxylated α-Al₂O₃(0001), with 15.3 bridging OH per nm²", "note": "Its own record lists a doubt.", "r²SCAN+rVV10": 3.49, "HSE06-D3(BJ)": 3.77, "rev-vdW-DF2": 3.34, "RPBE": 4.15, "ωB97M-V": 3.78}, {"member": "α-cristobalite SiO₂(101) with 4.9 single silanols per nm²", "r²SCAN+rVV10": 3.08, "HSE06-D3(BJ)": 3.11, "rev-vdW-DF2": 2.88, "RPBE": 2.17, "ωB97M-V": 3.12}, {"member": "β-Si₃N₄(0001) with 6.0 NH₂ and 6.0 NH per nm²", "note": "Its own record lists a doubt. Its largest rise ends at a product far above its lowest.", "r²SCAN+rVV10": 3.3, "HSE06-D3(BJ)": 3.34, "rev-vdW-DF2": 3.07, "RPBE": 3.53, "ωB97M-V": 3.45}], "agreement": {"margin": 0.03, "all methods but RPBE": {"on_each_member's_sign": {"agree": 4, "disagree": 0}, "on_each_pair's_order": {"agree": 5, "disagree": 0, "too_close_to_tell": 1}}, "all methods": {"on_each_member's_sign": {"agree": 4, "disagree": 0}, "on_each_pair's_order": {"agree": 5, "disagree": 1}}, "HSE06-D3(BJ) against r²SCAN+rVV10": {"on_each_member's_sign": {"agree": 4, "disagree": 0}, "on_each_pair's_order": {"agree": 5, "disagree": 0, "too_close_to_tell": 1}, "mean_difference": 0.122, "mean_absolute_difference_as_percent_of_the_mean_size": 3.8, "mean_absolute_difference_in_changes_between_members_as_percent_of_their_mean_size": 47.0}, "rev-vdW-DF2 against r²SCAN+rVV10": {"on_each_member's_sign": {"agree": 4, "disagree": 0}, "on_each_pair's_order": {"agree": 6, "disagree": 0}, "mean_difference": -0.198, "mean_absolute_difference_as_percent_of_the_mean_size": 6.2, "mean_absolute_difference_in_changes_between_members_as_percent_of_their_mean_size": 13.8}, "ωB97M-V against r²SCAN+rVV10": {"on_each_member's_sign": {"agree": 4, "disagree": 0}, "on_each_pair's_order": {"agree": 5, "disagree": 0, "too_close_to_tell": 1}, "mean_difference": 0.155, "mean_absolute_difference_as_percent_of_the_mean_size": 4.8, "mean_absolute_difference_in_changes_between_members_as_percent_of_their_mean_size": 42.0}, "RPBE against r²SCAN+rVV10": {"on_each_member's_sign": {"agree": 4, "disagree": 0}, "on_each_pair's_order": {"agree": 5, "disagree": 1}, "mean_difference": -0.155, "mean_absolute_difference_as_percent_of_the_mean_size": 18.7, "mean_absolute_difference_in_changes_between_members_as_percent_of_their_mean_size": 306.1}}}, {"quantity": "the saddle's energy from the gas, in eV", "methods_and_checks": [{"for": ["Si(100)-(2×1), with one H on each dimer atom"], "about": "Plane-wave PAW DFT on slabs in the DFT code, with no zero-point terms. A learned potential proposed the structures, r²SCAN+rVV10 converged them, and any other method is a single point on those. This sort of step hasn't been checked against measurements. Where 17 of our saddles' energies from the gas were set against experiments, mostly for small molecules on silicon and metals, r²SCAN+rVV10 was off by 0.38 eV on average (70% of their mean size), and too low in 16. On the same structures the error was 0.30 eV (55%) in rev-vdW-DF2, 0.28 eV (51%) in RPBE. RPBE has no dispersion term, so can put a state that dispersion binds, as it does a large adsorbed molecule, far too high. The methods' agreement is therefore also counted without it."}, {"for": ["hydroxylated monoclinic HfO₂(-111), with 2.3 terminal OH and 2.3 bridging OH per nm²", "hydroxylated α-Al₂O₃(0001), with 15.3 bridging OH per nm²", "α-cristobalite SiO₂(101) with 4.9 single silanols per nm²", "β-Si₃N₄(0001) with 6.0 NH₂ and 6.0 NH per nm²"], "about": "Plane-wave PAW DFT on slabs in the DFT code, with no zero-point terms. A learned potential proposed the structures, r²SCAN+rVV10 converged them, and any other method is a single point on those. This sort of step missed our check against measurements. Against 4 measured apparent activation energies, of silanes with silica's OH and of water with Al–CH₃, with zero-point terms added, r²SCAN+rVV10 was off by 0.27 eV on average (31% of their mean size), and too low in 2. On the same structures the error was 0.26 eV (30%) in HSE06-D3(BJ), 0.28 eV (33%) in rev-vdW-DF2, 0.48 eV (56%) in RPBE. Of 5 differences over 0.3 eV between those cases, r²SCAN+rVV10 had the right sign in 3, and was off by 0.45 eV (55%) on average. One reference was measured in supercritical CO₂, and one is our slope through two measured rates. No barrier of a metal precursor, or on a nitride, was checked. As a rough test of energies, one molecule's ligand exchanges in r²SCAN+rVV10 released this share of a whole cycle's measured heat, which includes the film's condensation: 72% for Al₂O₃. RPBE has no dispersion term, so can put a state that dispersion binds, as it does a large adsorbed molecule, far too high. The methods' agreement is therefore also counted without it."}], "members": [{"member": "Si(100)-(2×1), with one H on each dimer atom", "note": "No path was found."}, {"member": "hydroxylated monoclinic HfO₂(-111), with 2.3 terminal OH and 2.3 bridging OH per nm²", "note": "Its own record lists a doubt. Its largest rise ends at a product far above its lowest.", "r²SCAN+rVV10": 1.11, "HSE06-D3(BJ)": 1.15, "rev-vdW-DF2": 1.16, "RPBE": 2.34, "ωB97M-V": 1.36}, {"member": "hydroxylated α-Al₂O₃(0001), with 15.3 bridging OH per nm²", "note": "Its own record lists a doubt.", "r²SCAN+rVV10": 2.66, "HSE06-D3(BJ)": 2.84, "rev-vdW-DF2": 2.64, "RPBE": 4.15, "ωB97M-V": 2.9}, {"member": "α-cristobalite SiO₂(101) with 4.9 single silanols per nm²", "r²SCAN+rVV10": 1.03, "HSE06-D3(BJ)": 1.18, "rev-vdW-DF2": 1.01, "RPBE": 2.07, "ωB97M-V": 1.24}, {"member": "β-Si₃N₄(0001) with 6.0 NH₂ and 6.0 NH per nm²", "note": "Its own record lists a doubt. Its largest rise ends at a product far above its lowest.", "r²SCAN+rVV10": 2.02, "HSE06-D3(BJ)": 2.21, "rev-vdW-DF2": 2.05, "RPBE": 3.53, "ωB97M-V": 2.43}], "agreement": {"margin": 0.03, "all methods but RPBE": {"on_each_member's_sign": {"agree": 4, "disagree": 0}, "on_each_pair's_order": {"agree": 5, "disagree": 0, "too_close_to_tell": 1}}, "all methods": {"on_each_member's_sign": {"agree": 4, "disagree": 0}, "on_each_pair's_order": {"agree": 5, "disagree": 0, "too_close_to_tell": 1}}, "HSE06-D3(BJ) against r²SCAN+rVV10": {"on_each_member's_sign": {"agree": 4, "disagree": 0}, "on_each_pair's_order": {"agree": 5, "disagree": 0, "too_close_to_tell": 1}, "mean_difference": 0.14, "mean_absolute_difference_as_percent_of_the_mean_size": 8.2, "mean_absolute_difference_in_changes_between_members_as_percent_of_their_mean_size": 8.3}, "rev-vdW-DF2 against r²SCAN+rVV10": {"on_each_member's_sign": {"agree": 4, "disagree": 0}, "on_each_pair's_order": {"agree": 6, "disagree": 0}, "mean_difference": 0.01, "mean_absolute_difference_as_percent_of_the_mean_size": 1.8, "mean_absolute_difference_in_changes_between_members_as_percent_of_their_mean_size": 4.5}, "ωB97M-V against r²SCAN+rVV10": {"on_each_member's_sign": {"agree": 4, "disagree": 0}, "on_each_pair's_order": {"agree": 6, "disagree": 0}, "mean_difference": 0.277, "mean_absolute_difference_as_percent_of_the_mean_size": 16.3, "mean_absolute_difference_in_changes_between_members_as_percent_of_their_mean_size": 10.5}, "RPBE against r²SCAN+rVV10": {"on_each_member's_sign": {"agree": 4, "disagree": 0}, "on_each_pair's_order": {"agree": 6, "disagree": 0}, "mean_difference": 1.32, "mean_absolute_difference_as_percent_of_the_mean_size": 77.3, "mean_absolute_difference_in_changes_between_members_as_percent_of_their_mean_size": 28.8}}}, {"quantity": "the adsorption energy, in eV", "methods_and_checks": [{"for": ["Si(100)-(2×1), with one H on each dimer atom"], "about": "Plane-wave PAW DFT on slabs in the DFT code, with no zero-point terms. A learned potential proposed the structures, r²SCAN+rVV10 converged them, and any other method is a single point on those. This sort of step hasn't been checked against measurements. Where 17 of our saddles' energies from the gas were set against experiments, mostly for small molecules on silicon and metals, r²SCAN+rVV10 was off by 0.38 eV on average (70% of their mean size), and too low in 16. On the same structures the error was 0.30 eV (55%) in rev-vdW-DF2, 0.28 eV (51%) in RPBE. RPBE has no dispersion term, so can put a state that dispersion binds, as it does a large adsorbed molecule, far too high. The methods' agreement is therefore also counted without it."}, {"for": ["hydroxylated monoclinic HfO₂(-111), with 2.3 terminal OH and 2.3 bridging OH per nm²", "hydroxylated α-Al₂O₃(0001), with 15.3 bridging OH per nm²", "α-cristobalite SiO₂(101) with 4.9 single silanols per nm²", "β-Si₃N₄(0001) with 6.0 NH₂ and 6.0 NH per nm²"], "about": "Plane-wave PAW DFT on slabs in the DFT code, with no zero-point terms. A learned potential proposed the structures, r²SCAN+rVV10 converged them, and any other method is a single point on those. This sort of step missed our check against measurements. Against 4 measured apparent activation energies, of silanes with silica's OH and of water with Al–CH₃, with zero-point terms added, r²SCAN+rVV10 was off by 0.27 eV on average (31% of their mean size), and too low in 2. On the same structures the error was 0.26 eV (30%) in HSE06-D3(BJ), 0.28 eV (33%) in rev-vdW-DF2, 0.48 eV (56%) in RPBE. Of 5 differences over 0.3 eV between those cases, r²SCAN+rVV10 had the right sign in 3, and was off by 0.45 eV (55%) on average. One reference was measured in supercritical CO₂, and one is our slope through two measured rates. No barrier of a metal precursor, or on a nitride, was checked. As a rough test of energies, one molecule's ligand exchanges in r²SCAN+rVV10 released this share of a whole cycle's measured heat, which includes the film's condensation: 72% for Al₂O₃. RPBE has no dispersion term, so can put a state that dispersion binds, as it does a large adsorbed molecule, far too high. The methods' agreement is therefore also counted without it."}], "members": [{"member": "Si(100)-(2×1), with one H on each dimer atom", "r²SCAN+rVV10": -0.56, "HSE06-D3(BJ)": -0.68, "rev-vdW-DF2": -0.53, "RPBE": 0.36}, {"member": "hydroxylated monoclinic HfO₂(-111), with 2.3 terminal OH and 2.3 bridging OH per nm²", "note": "Its own record lists a doubt. Its largest rise ends at a product far above its lowest.", "r²SCAN+rVV10": -0.8, "HSE06-D3(BJ)": -0.96, "rev-vdW-DF2": -0.64, "RPBE": 0.28, "ωB97M-V": -0.84}, {"member": "hydroxylated α-Al₂O₃(0001), with 15.3 bridging OH per nm²", "note": "Its own record lists a doubt.", "r²SCAN+rVV10": -0.83, "HSE06-D3(BJ)": -0.93, "rev-vdW-DF2": -0.69, "RPBE": 0.26, "ωB97M-V": -0.88}, {"member": "α-cristobalite SiO₂(101) with 4.9 single silanols per nm²", "r²SCAN+rVV10": -0.83, "HSE06-D3(BJ)": -0.89, "rev-vdW-DF2": -0.71, "RPBE": 0.2, "ωB97M-V": -0.87}, {"member": "β-Si₃N₄(0001) with 6.0 NH₂ and 6.0 NH per nm²", "note": "Its own record lists a doubt. Its largest rise ends at a product far above its lowest.", "r²SCAN+rVV10": -0.58, "HSE06-D3(BJ)": -0.64, "rev-vdW-DF2": -0.49, "RPBE": 0.22, "ωB97M-V": -0.62}], "agreement": {"margin": 0.03, "all methods but RPBE": {"on_each_member's_sign": {"agree": 5, "disagree": 0}, "on_each_pair's_order": {"agree": 6, "disagree": 1, "too_close_to_tell": 3}}, "all methods": {"on_each_member's_sign": {"agree": 0, "disagree": 5}, "on_each_pair's_order": {"agree": 3, "disagree": 5, "too_close_to_tell": 2}}, "HSE06-D3(BJ) against r²SCAN+rVV10": {"on_each_member's_sign": {"agree": 5, "disagree": 0}, "on_each_pair's_order": {"agree": 6, "disagree": 0, "too_close_to_tell": 4}, "mean_difference": -0.1, "mean_absolute_difference_as_percent_of_the_mean_size": 13.9, "mean_absolute_difference_in_changes_between_members_as_percent_of_their_mean_size": 32.9}, "rev-vdW-DF2 against r²SCAN+rVV10": {"on_each_member's_sign": {"agree": 5, "disagree": 0}, "on_each_pair's_order": {"agree": 6, "disagree": 0, "too_close_to_tell": 4}, "mean_difference": 0.108, "mean_absolute_difference_as_percent_of_the_mean_size": 15.0, "mean_absolute_difference_in_changes_between_members_as_percent_of_their_mean_size": 39.2}, "ωB97M-V against r²SCAN+rVV10": {"on_each_member's_sign": {"agree": 4, "disagree": 0}, "on_each_pair's_order": {"agree": 3, "disagree": 0, "too_close_to_tell": 3}, "mean_difference": -0.0425, "mean_absolute_difference_as_percent_of_the_mean_size": 5.6, "mean_absolute_difference_in_changes_between_members_as_percent_of_their_mean_size": 3.8}, "RPBE against r²SCAN+rVV10": {"on_each_member's_sign": {"agree": 0, "disagree": 5}, "on_each_pair's_order": {"agree": 3, "disagree": 2, "too_close_to_tell": 5}, "mean_difference": 0.984, "mean_absolute_difference_as_percent_of_the_mean_size": 136.7, "mean_absolute_difference_in_changes_between_members_as_percent_of_their_mean_size": 93.7}}}, {"quantity": "the reaction energy, in eV", "methods_and_checks": [{"for": ["Si(100)-(2×1), with one H on each dimer atom"], "about": "Plane-wave PAW DFT on slabs in the DFT code, with no zero-point terms. A learned potential proposed the structures, r²SCAN+rVV10 converged them, and any other method is a single point on those. This sort of step hasn't been checked against measurements. Where 17 of our saddles' energies from the gas were set against experiments, mostly for small molecules on silicon and metals, r²SCAN+rVV10 was off by 0.38 eV on average (70% of their mean size), and too low in 16. On the same structures the error was 0.30 eV (55%) in rev-vdW-DF2, 0.28 eV (51%) in RPBE. RPBE has no dispersion term, so can put a state that dispersion binds, as it does a large adsorbed molecule, far too high. The methods' agreement is therefore also counted without it."}, {"for": ["hydroxylated monoclinic HfO₂(-111), with 2.3 terminal OH and 2.3 bridging OH per nm²", "hydroxylated α-Al₂O₃(0001), with 15.3 bridging OH per nm²", "α-cristobalite SiO₂(101) with 4.9 single silanols per nm²", "β-Si₃N₄(0001) with 6.0 NH₂ and 6.0 NH per nm²"], "about": "Plane-wave PAW DFT on slabs in the DFT code, with no zero-point terms. A learned potential proposed the structures, r²SCAN+rVV10 converged them, and any other method is a single point on those. This sort of step missed our check against measurements. Against 4 measured apparent activation energies, of silanes with silica's OH and of water with Al–CH₃, with zero-point terms added, r²SCAN+rVV10 was off by 0.27 eV on average (31% of their mean size), and too low in 2. On the same structures the error was 0.26 eV (30%) in HSE06-D3(BJ), 0.28 eV (33%) in rev-vdW-DF2, 0.48 eV (56%) in RPBE. Of 5 differences over 0.3 eV between those cases, r²SCAN+rVV10 had the right sign in 3, and was off by 0.45 eV (55%) on average. One reference was measured in supercritical CO₂, and one is our slope through two measured rates. No barrier of a metal precursor, or on a nitride, was checked. As a rough test of energies, one molecule's ligand exchanges in r²SCAN+rVV10 released this share of a whole cycle's measured heat, which includes the film's condensation: 72% for Al₂O₃. RPBE has no dispersion term, so can put a state that dispersion binds, as it does a large adsorbed molecule, far too high. The methods' agreement is therefore also counted without it."}], "members": [{"member": "Si(100)-(2×1), with one H on each dimer atom", "r²SCAN+rVV10": 1.32, "HSE06-D3(BJ)": 1.34, "rev-vdW-DF2": 1.25, "RPBE": 1.7}, {"member": "hydroxylated monoclinic HfO₂(-111), with 2.3 terminal OH and 2.3 bridging OH per nm²", "note": "Its own record lists a doubt. Its largest rise ends at a product far above its lowest.", "r²SCAN+rVV10": 0.76, "HSE06-D3(BJ)": 0.75, "rev-vdW-DF2": 0.91, "RPBE": 1.7, "ωB97M-V": 0.84}, {"member": "hydroxylated α-Al₂O₃(0001), with 15.3 bridging OH per nm²", "note": "Its own record lists a doubt.", "r²SCAN+rVV10": 1.45, "HSE06-D3(BJ)": 1.44, "rev-vdW-DF2": 1.45, "RPBE": 1.94, "ωB97M-V": 1.48}, {"member": "α-cristobalite SiO₂(101) with 4.9 single silanols per nm²", "r²SCAN+rVV10": 1.93, "HSE06-D3(BJ)": 1.97, "rev-vdW-DF2": 1.94, "RPBE": 2.17, "ωB97M-V": 1.91}, {"member": "β-Si₃N₄(0001) with 6.0 NH₂ and 6.0 NH per nm²", "note": "Its own record lists a doubt. Its largest rise ends at a product far above its lowest.", "r²SCAN+rVV10": 2.04, "HSE06-D3(BJ)": 2.05, "rev-vdW-DF2": 1.96, "RPBE": 2.3, "ωB97M-V": 2.13}], "agreement": {"margin": 0.03, "all methods but RPBE": {"on_each_member's_sign": {"agree": 5, "disagree": 0}, "on_each_pair's_order": {"agree": 9, "disagree": 0, "too_close_to_tell": 1}}, "all methods": {"on_each_member's_sign": {"agree": 5, "disagree": 0}, "on_each_pair's_order": {"agree": 8, "disagree": 0, "too_close_to_tell": 2}}, "HSE06-D3(BJ) against r²SCAN+rVV10": {"on_each_member's_sign": {"agree": 5, "disagree": 0}, "on_each_pair's_order": {"agree": 10, "disagree": 0}, "mean_difference": 0.01, "mean_absolute_difference_as_percent_of_the_mean_size": 1.2, "mean_absolute_difference_in_changes_between_members_as_percent_of_their_mean_size": 4.1}, "rev-vdW-DF2 against r²SCAN+rVV10": {"on_each_member's_sign": {"agree": 5, "disagree": 0}, "on_each_pair's_order": {"agree": 9, "disagree": 0, "too_close_to_tell": 1}, "mean_difference": 0.002, "mean_absolute_difference_as_percent_of_the_mean_size": 4.1, "mean_absolute_difference_in_changes_between_members_as_percent_of_their_mean_size": 17.0}, "ωB97M-V against r²SCAN+rVV10": {"on_each_member's_sign": {"agree": 4, "disagree": 0}, "on_each_pair's_order": {"agree": 6, "disagree": 0}, "mean_difference": 0.045, "mean_absolute_difference_as_percent_of_the_mean_size": 3.6, "mean_absolute_difference_in_changes_between_members_as_percent_of_their_mean_size": 8.8}, "RPBE against r²SCAN+rVV10": {"on_each_member's_sign": {"agree": 5, "disagree": 0}, "on_each_pair's_order": {"agree": 9, "disagree": 0, "too_close_to_tell": 1}, "mean_difference": 0.462, "mean_absolute_difference_as_percent_of_the_mean_size": 30.8, "mean_absolute_difference_in_changes_between_members_as_percent_of_their_mean_size": 51.4}}}]}